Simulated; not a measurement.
{"stack_from_the_bottom_up": "NiAl(110) | about 12 N atoms per nm² | NiAl(110)", "subject": "The electrical resistance and the adhesion of a join that holds foreign atoms, such as an etch, a precursor or the air leaves, as at the floor of a via in a chip's wiring.", "series": ["Conductors on both sides of about 12 N atoms per nm² (what changes is the conductor)", "N between two crystals of NiAl(110) (what changes is its amount)", "About 12 foreign atoms per nm² between two crystals of NiAl(110) (what changes is their element)"], "method": {"structure": "Plane-wave PAW r²SCAN in our DFT code, at 0 K, with a smooth cutoff centred on 510 eV and no spin–orbit coupling. The slab has 117 atoms and 58 Å², with vacuum beyond it and a dipole correction. Its crystals share one plane lattice, at which each bulk was relaxed along the normal. Each lead's outer planes keep that bulk's spacing, and the upper ones move as one block. The rest was relaxed with 12 k-points in the plane and 0.2 eV of Gaussian smearing, without spin.", "search": "The learned potentials PET-MAD-XS and PET-MAD proposed forms, in 4,005 relaxations and short anneals. Those varied each crystal's translation and twin, the foreign atoms' places, those of a compound's unlike atoms, and the number of each lead's atoms at its face (by whole formula units), which come from or go to its bulk. The first, independent searches ended 0.17, 0.20, 0.32 and 0.33 J/m² over PET-MAD's lowest, and others went on from their forms, so a lower one may well exist. r²SCAN relaxed 12 forms, and the lowest that kept both leads' crystals whole is given, whose start PET-MAD had put 0.10 J/m² over its own. The faces, their orientation and the repeat were chosen, and the foreign atoms were kept at the join and from forming a gas's molecules, so their loss wasn't tried.", "resistance": "Landauer transmission at zero bias between two semi-infinite perfect crystals, from plane-wave PAW DFT in our DFT code, in r²SCAN, PBEsol and LDA, all on one structure. The junction's potential comes from a slab of 217 atoms, with about 15 Å or more of each crystal, k-points that span 38 Å or more, a Gaussian smearing of 0.1 eV and no search for lower electronic states. Each crystal's potential comes from a bulk run of its own. The plane waves fade out smoothly around 510 eV in r²SCAN, 480 eV in PBEsol and 510 eV in LDA. The conductance per area, G, is averaged over the electrons' energies at 300 K, with the atoms at rest, and is summed over 86 inequivalent k-points in r²SCAN, on a fixed mesh of 14×12. With G₁ and G₂ the perfect crystals' ballistic conductances, the specific resistance is 1/G − (1/G₁ + 1/G₂)/2, a formula that takes the arriving electrons' directions to be randomised. G is both spins' sum, as if they mixed freely in the crystals. 1 fΩ m² is 10⁻¹⁵ Ω m².", "adhesion": "The work of separation is the least that was found for a cut at the join, with the foreign atoms free to take any place on either face, so a fast crack may need more. The leads' atoms only relax after each such move, though that can rebuild a face. None comes from or goes to the bulk on parting, so the faces keep any vacancies of the join. The potentials relaxed 866 partings, and r²SCAN their best 6. Those came from two independent searches, whose works differed by 0.22 J/m² (9.3%). They tried other places for the foreign atoms only in cuts that ran among them or within about a plane of the nearest, though then from any depth, and only relaxed the other cuts. Each half keeps the stack's plane lattice, and was shaken and relaxed by r²SCAN, with no other search for reconstructions. The energies are single points with 30 k-points and 0.15 eV of smearing, extrapolated to none, each with a search for lower electronic states, which tries other magnetic orders in r²SCAN only. PBEsol and RPBE use r²SCAN's structures, scaled evenly to their own mean volume of the two leads."}, "checks_and_errors": {"resistance": "This method missed its lab check. On sharp joins of 27 pairs of elemental metals, the main method differed from the resistances measured in cold, mostly sputtered multilayers by a factor of 1.8 on average, with 16 too high, and several off by over threefold. A magnet counted by a quarter of the sum of its two spins' resistances. Without the 4 pairs that mix most in those samples the mean factor was 1.6. Where two pairs' measurements differ by over 75%, it ordered them rightly 83% of the time. Through a layer of h-BN it was many orders of magnitude under the one measurement, whose transferred sheet may not have been in clean contact. We found no usable measurement for a conducting liner, a residue or a compound's join. As a second code, SIESTA with TBtrans repeated 88 of our smaller junctions in PBEsol, on the same structures and by the same formula. Of those, 53 had a liner or residue, and 81 were drawn at random. It gave no result on 2 more. It hadn't finished 2 more. Our DFT code's whole resistance differed from SIESTA's by a median 1.9%, and by at most 17%.", "adhesion": "Works of adhesion missed our lab check, on 12 similar pairs, nearly all with Cu. Clean cells at 0 K differed from the measurements, most of which were made hot, by 99% of their size on average (10 too high).", "our_tests_of_these_stacks": "In 12 stacks, longer leads with refined k-points moved the resistance by under 4%, but by 9% through graphene. In eight, denser k-points moved the work by under 1%. The structure is far less sure. Nearly tied forms have differed twofold in resistance. In ten such joins a repeat of 1.6 to 2 times the area, with nearly the same amount, changed the resistance by a median 11% and by up to 33%. It changed the work by a median 11% and by up to 43%, except that the weakest join's doubled. Those changes include any misses of the searches. In 12 drawn at random, a search of twice the effort from another seed ended over 0.01 J/m² lower twice and higher twice, by up to 0.09 J/m² (about 4% of a typical work). ", "limits": "A join with foreign atoms is in the lowest form that was found with the conductors' faces free to rearrange, and not as a process would leave it. Leads of one conductor are aligned or twinned, so their clean join has no ordinary grain boundary and little or no resistance, whereas two conductors' has its own. The repeat is too small for wide islands. Semilocal functionals can make an oxide or a halide conduct too well."}, "layers_in_r²SCAN": {"lower NiAl": {"crystal": "CsCl type", "surface_cells": 5, "principal_strains_in_the_plane_percent": [0.0, 0.0], "strain_along_the_normal_percent": 0.0}, "N": {"atoms": {"N": 7}, "atoms_per_nm2": 12.1, "range_of_their_heights_A": 1.13}, "upper NiAl": {"crystal": "CsCl type", "surface_cells": 5, "principal_strains_in_the_plane_percent": [0.0, 0.0], "strain_along_the_normal_percent": 0.0, "least_angle_between_its_closest_rows_and_those_of_the_crystal_below_deg": 0}, "the_conductor's_atoms_at_the_join_beyond_two_perfect_faces": 10}, "resistance": {"by_method": {"r²SCAN": {"specific_resistance_fOhm_m2": 3.47, "conductance_per_fOhm_m2": 0.2248, "perfect_crystal's_ballistic_conductance_per_fOhm_m2": 1.03, "percent_of_channels_reflected": 78.1, "specific_resistance_by_spin_fOhm_m2": {"up": 6.54, "down": 7.41}, "change_in_the_resistance_on_every_other_k_point_percent": 0.1}, "PBEsol": {"specific_resistance_fOhm_m2": 3.06, "conductance_per_fOhm_m2": 0.2482, "perfect_crystal's_ballistic_conductance_per_fOhm_m2": 1.03, "percent_of_channels_reflected": 75.9, "specific_resistance_by_spin_fOhm_m2": {"up": 6.12, "down": 6.12}, "change_in_the_resistance_on_every_other_k_point_percent": 0.7}, "LDA": {"specific_resistance_fOhm_m2": 3.06, "conductance_per_fOhm_m2": 0.2485, "perfect_crystal's_ballistic_conductance_per_fOhm_m2": 1.03, "percent_of_channels_reflected": 75.9, "specific_resistance_by_spin_fOhm_m2": {"up": 6.1, "down": 6.1}, "change_in_the_resistance_on_every_other_k_point_percent": 0.3}}, "range_across_methods_as_percent_of_their_mean": 13.1, "what_it_adds_to_a_via_of_10_by_10_nm_in_r²SCAN_ohm": 34.7, "spin": "r²SCAN's resistance is with spin, and with moments of up to 0.3 μB at or near the join. Without spin the same structure has 3.31 fΩ m² (5% less). PBEsol and LDA lost those moments, which may be an artefact of r²SCAN, so the value without spin is the one to compare across methods.", "r²SCAN_without_spin": {"specific_resistance_fOhm_m2": 3.31, "conductance_per_fOhm_m2": 0.2336, "perfect_crystal's_ballistic_conductance_per_fOhm_m2": 1.03, "percent_of_channels_reflected": 77.2, "change_in_the_resistance_on_every_other_k_point_percent": 0.3}}, "adhesion": {"the weakest cut": {"work_of_separation_J_m2": {"r²SCAN": 2.4, "PBEsol": 2.66, "RPBE": 1.87}, "N_atoms_on_each_half": {"lower": 0, "upper": 7}, "outer_layers_of_each_relaxed_half_ending_at_its_face": {"lower": "5 Al + 5 Ni / 5 Al + 5 Ni / 7 Ni + 3 Al", "upper": "7 Ni + 3 Al / 3 Al + 1 N + 1 Ni / 6 Al + 6 N (over 0.8 Å)"}, "work_functions_of_the_parted_faces_in_r²SCAN_eV": {"lower half": 4.87, "upper half": 3.19}}}, "other_low_forms": [{"r²SCAN_energy_over_the_given_form_J_m2": 0.01, "r²SCAN_specific_resistance_fOhm_m2": 3.67}, {"r²SCAN_energy_over_the_given_form_J_m2": 0.07, "the_conductor's_atoms_at_the_join_beyond_two_perfect_faces": 12, "r²SCAN_specific_resistance_fOhm_m2": 4.51}], "with_copper_for_comparison": {"Cu(111) | about 12 N atoms per nm² | Cu(111)": {"specific_resistance_fOhm_m2": {"r²SCAN": 3.41, "PBEsol": 3.18, "LAK": 3.6}, "work_of_separation_J_m2": {"r²SCAN": 1.8, "PBEsol": 1.77, "RPBE": 1.11}, "notes": ["On parting, 14 Cu of the leads moved by over 1 Å (up to 3.0), and the work includes whatever that rebuilding gains."]}}, "bonds_and_charges_in_r²SCAN": {"N": {"its_atoms": {"N": {"atoms": 7, "mean_bader_charge_e": -2.44, "mean_hirshfeld_moment_muB": 0.0}}, "their_neighbours": {"N-N": {"shortest_A": 2.63}, "N-Al": {"shortest_A": 1.84, "within_2.3_A": {"for_each_atom": 4.6, "mean_A": 1.95}}, "N-Ni": {"shortest_A": 1.96, "within_2.41_A": {"for_each_atom": 0.4, "mean_A": 1.99}}}, "the_leads'_atoms_within_its_range_of_heights": {"Ni": {"atoms": 1, "mean_bader_charge_e": -0.98, "mean_hirshfeld_moment_muB": 0.0}}, "the_leads'_atoms_that_it_touches_beyond_that_range": {"Al": {"atoms": 14, "mean_bader_charge_e": 2.16, "mean_hirshfeld_moment_muB": 0.0}, "Ni": {"atoms": 2, "mean_bader_charge_e": 0.0, "mean_hirshfeld_moment_muB": 0.24}}}, "the leads' deeper relaxed planes": {"lower NiAl": {"Al": {"atoms": 10, "mean_bader_charge_e": 1.94, "mean_hirshfeld_moment_muB": 0.0}, "Ni": {"atoms": 10, "mean_bader_charge_e": -1.77, "mean_hirshfeld_moment_muB": 0.0}}, "upper NiAl": {"Ni": {"atoms": 10, "mean_bader_charge_e": -1.73, "mean_hirshfeld_moment_muB": 0.01}, "Al": {"atoms": 10, "mean_bader_charge_e": 1.94, "mean_hirshfeld_moment_muB": 0.0}}}, "net_bader_charge_e_per_nm2": {"N": -29.5}}, "notes": ["From the bottom up, the repeat's layers of atoms around the N are 5 Al + 5 Ni / 7 Ni + 3 Al / 5 Al + 3 N / 4 Al + 4 N + 1 Ni / 7 Ni + 3 Al / 5 Al + 5 Ni, with 2.0, 2.0, 1.2, 2.0 and 2.0 Å between their mean heights. The plane there that the fewest bonds between the leads' atoms cross has 19% as many as in the lower crystal, counting a bond as fading from 2.55 to 2.85 Å.", "On parting, 3 Al of the leads moved by over 1 Å (up to 2.2), and the work includes whatever that rebuilding gains.", "In PBEsol and LDA: some or all of the moments that the run started with faded.", "The largest moment between the leads is 0.3 μB in r²SCAN, 0.0 μB in PBEsol and 0.0 μB in LDA.", "r²SCAN found moments of up to 0.3 μB in the stack and 0.5 μB in the lower half, counting the slab's far faces. The other methods' single points lost them, so those moments may be an artefact of r²SCAN."], "structure": {"about": "The relaxed slab. Its first 20 atoms and its next 20 are perfect crystal, which the lower and the upper lead continue.", "cell_A": [[7.0148, 0.0, 0.0], [2.3382, 8.267, 0.0], [0.0, 0.0, 36.0]], "atoms_A": [["Al", 7.015, 2.48, 8.525], ["Al", 2.338, 5.787, 8.525], ["Al", 2.338, 0.827, 8.525], ["Al", 4.676, 4.133, 8.525], ["Al", 7.015, 7.44, 8.525], ["Ni", 4.676, 1.653, 8.525], ["Ni", 7.015, 4.96, 8.525], ["Ni", 0.0, 0.0, 8.525], ["Ni", 2.338, 3.307, 8.525], ["Ni", 4.676, 6.614, 8.525], ["Al", 5.846, 0.827, 6.5], ["Al", 1.169, 4.133, 6.5], ["Al", 3.507, 7.44, 6.5], ["Al", 3.507, 2.48, 6.5], ["Al", 5.846, 5.787, 6.5], ["Ni", 3.507, 0.0, 6.5], ["Ni", 5.846, 3.307, 6.5], ["Ni", 8.184, 6.614, 6.5], ["Ni", 1.169, 1.653, 6.5], ["Ni", 3.507, 4.96, 6.5], ["Ni", 7.035, 7.47, 25.815], ["Ni", 7.035, 2.51, 25.815], ["Ni", 2.358, 5.816, 25.815], ["Ni", 2.358, 0.856, 25.815], ["Ni", 4.697, 4.163, 25.815], ["Al", 0.02, 0.03, 25.815], ["Al", 2.358, 3.336, 25.815], ["Al", 4.697, 6.643, 25.815], ["Al", 4.697, 1.683, 25.815], ["Al", 7.035, 4.99, 25.815], ["Ni", 5.866, 0.856, 27.84], ["Ni", 1.189, 4.163, 27.84], ["Ni", 3.527, 7.47, 27.84], ["Ni", 3.527, 2.51, 27.84], ["Ni", 5.866, 5.816, 27.84], ["Al", 1.189, 1.683, 27.84], ["Al", 3.527, 4.99, 27.84], ["Al", 3.527, 0.03, 27.84], ["Al", 5.866, 3.336, 27.84], ["Al", 8.204, 6.643, 27.84], ["Al", 3.425, 7.485, 14.684], ["Al", 2.302, 3.255, 17.87], ["Al", 5.848, 5.781, 14.695], ["Al", 7.04, 7.514, 16.459], ["Al", 1.257, 4.093, 14.749], ["Ni", 8.173, 6.653, 14.387], ["Ni", 1.156, 1.667, 14.415], ["Ni", 3.514, 4.909, 14.394], ["Ni", 3.554, 0.032, 14.38], ["Ni", 5.781, 3.241, 14.452], ["Al", 2.338, 5.785, 12.516], ["Al", 2.333, 0.836, 12.529], ["Al", 4.692, 4.114, 12.518], ["Al", 7.009, 7.439, 12.498], ["Al", 6.994, 2.473, 12.539], ["Ni", 7.044, 4.937, 12.665], ["Ni", 6.984, 0.025, 12.588], ["Ni", 2.361, 3.284, 12.603], ["Ni", 4.657, 6.616, 12.638], ["Ni", 4.663, 1.648, 12.585], ["Al", 1.177, 4.132, 10.569], ["Al", 3.5, 7.442, 10.562], ["Al", 3.513, 2.477, 10.551], ["Al", 5.851, 5.782, 10.57], ["Al", 5.833, 0.833, 10.547], ["Ni", 5.857, 3.312, 10.529], ["Ni", 8.187, 6.617, 10.522], ["Ni", 1.163, 1.656, 10.538], ["Ni", 3.516, 4.96, 10.538], ["Ni", 3.495, -0.006, 10.529], ["Ni", 3.55, 2.511, 19.892], ["Ni", 5.874, 5.787, 19.929], ["Ni", 5.819, 0.916, 19.894], ["Ni", 8.092, 4.181, 19.946], ["Ni", 3.687, 7.431, 19.945], ["Al", 5.852, 3.264, 19.552], ["Al", 2.31, 0.8, 16.488], ["Al", 0.074, 0.025, 17.921], ["Al", 3.435, 5.031, 19.644], ["Al", 3.587, 0.063, 19.506], ["Ni", 4.695, 4.16, 21.714], ["Ni", 7.039, 7.483, 21.719], ["Ni", 7.032, 2.516, 21.756], ["Ni", 2.343, 5.827, 21.766], ["Ni", 2.375, 0.844, 21.73], ["Al", 7.037, 5.021, 21.853], ["Al", 0.022, 0.04, 21.72], ["Al", 2.344, 3.31, 21.769], ["Al", 4.717, 6.625, 21.863], ["Al", 4.697, 1.691, 21.824], ["Ni", 5.865, 5.812, 23.839], ["Ni", 5.885, 0.856, 23.792], ["Ni", 1.197, 4.158, 23.803], ["Ni", 3.507, 7.475, 23.794], ["Ni", 3.521, 2.511, 23.802], ["Al", 8.199, 6.653, 23.788], ["Al", 1.194, 1.677, 23.774], ["Al", 3.523, 4.984, 23.78], ["Al", 3.532, 0.032, 23.78], ["Al", 5.865, 3.336, 23.783], ["N", 5.867, 5.727, 16.626], ["Ni", 4.756, 1.824, 17.561], ["Ni", 1.18, 1.671, 19.655], ["Al", 4.689, 6.575, 17.79], ["Al", 7.177, 5.22, 17.88], ["N", 8.255, 6.78, 17.682], ["N", 3.504, 4.868, 17.724], ["Al", 2.389, 5.817, 16.534], ["N", 3.614, 0.164, 17.628], ["Al", 4.712, 4.094, 16.524], ["Ni", 5.824, 0.852, 14.811], ["Al", 6.957, 2.534, 16.54], ["N", 8.129, 4.121, 16.677], ["Ni", 3.508, 2.441, 14.856], ["Ni", 8.26, 6.699, 19.664], ["N", 1.136, 1.664, 17.698], ["N", 3.541, 7.458, 16.598]]}, "run_times": ["r²SCAN relaxation of a bulk crystal, in our DFT code (2 atoms): 10 s on 8 vCPUs (AMD EPYC).", "r²SCAN relaxation of the bulk crystals on their common plane lattice, in our DFT code (2 atoms): 10 s on 16 vCPUs (AMD EPYC).", "search for the stack's forms with the learned potentials PET-MAD-XS and PET-MAD, 13 runs (111 to 117 atoms): 1,240 to 4,742 s each on 16 vCPUs (AMD EPYC, Intel Xeon).", "r²SCAN relaxation of the stack, in our DFT code, 12 runs (111 to 121 atoms): 188 to 892 s each on 16 vCPUs (AMD EPYC, Intel Xeon).", "r²SCAN single point of a strained bulk crystal, in our DFT code (2 atoms): 13 s on 16 vCPUs (AMD EPYC).", "r²SCAN single point, in our DFT code, 3 runs (117 to 119 atoms): 102 to 151 s each on one H100.", "search for the weakest cut with the learned potentials PET-MAD-XS and PET-MAD, 2 runs (117 atoms): 355 to 468 s each on 16 vCPUs (AMD EPYC).", "r²SCAN relaxation of one of the parted halves, in our DFT code, 13 runs (50 to 67 atoms): 43 to 569 s each on 16 vCPUs (AMD EPYC, Intel Xeon).", "r²SCAN single point, in our DFT code, 3 runs (50 to 67 atoms): 868 to 1,398 s each on 16 vCPUs (Intel Xeon).", "PBEsol relaxation of a bulk crystal, in our DFT code (2 atoms): 7 s on 16 vCPUs (AMD EPYC).", "PBEsol single point, in our DFT code, 2 runs (50 to 67 atoms): 399 to 403 s each on 16 vCPUs (Intel Xeon).", "RPBE relaxation of a bulk crystal, in our DFT code (2 atoms): 10 s on 16 vCPUs (AMD EPYC).", "RPBE single point, in our DFT code, 2 runs (50 to 67 atoms): 146 to 409 s each on 16 vCPUs (AMD EPYC, Intel Xeon).", "PBEsol single point, in our DFT code (117 atoms): 19 s on one H100.", "RPBE single point, in our DFT code (117 atoms): 24 s on one H100.", "r²SCAN transmission in our DFT code, 4 runs (217 to 219 atoms): 74 to 230 s each on one H100.", "PBEsol transmission in our DFT code (217 atoms): 127 s on one H100.", "LDA transmission in our DFT code (217 atoms): 143 s on one H100."]}